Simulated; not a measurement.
{"formula": "CaPdAgZn", "space_group": "R3m", "property": "orbital make-up of the electronic states", "method": {"name": "r²SCAN, with Löwdin's projections of the states", "program": "our DFT code", "known_error": "In our tests on 61 crystals, our DFT code and VASP agreed within 0.05 eV on a centre and 1 point on a share nine times in ten, but another choice of orbitals often changes a share by 10 to 60% of itself, and typically moves a centre by 0.1 eV, or by 0.3 for an early metal's d and 0.7 for a metal's p."}, "notes": ["Our DFT code projects the states on free atoms' orbitals, made orthogonal by Löwdin's method, and our own script averages over energy, so counts and shares are approximate.", "A shell's centre is the mean energy of the middle 80% of its filled states, over all its element's atoms, and its marks are the means around their 10% and 90% points. Its count includes its share of the bonds, so a formally empty shell has one too.", "In our tests against measurement (in arXiv:1505.05245 and arXiv:2007.11150), r²SCAN put the d states of Zn and Cd 1.6 to 3.2 eV too high.", "Energies are from the Fermi level, and states are counted down to −12 eV, or −17 for Zn 3d. A shell may have gaps between its marks, so its centre is a mean and needn't be a level. Weight in a distant band can pull a mark far out, and the centre too.", "Densities of states are of both spins, and are converged to about 5%, except beside narrow peaks and in dips. Those at the Fermi level are averaged over about 0.1 eV, so beside a steep edge they take in its tail.", "The empty d shell of Ca is projected on for the shares, and not for the counts.", "The d shell of Ca is wide enough to take in part of the neighbours' states, so its weight at the Fermi level can be too high."], "caution": "Some of these results are doubtful; see the notes after them.", "values": {"filled_shells": {"Pd 4d": {"electrons_per_atom": 9.7, "centre_eV": -2.91, "lower_mark_eV": -4.6, "upper_mark_eV": -2.2}, "Ag 4d": {"electrons_per_atom": 9.9, "centre_eV": -5.25, "lower_mark_eV": -5.9, "upper_mark_eV": -4.0}, "Zn 3d": {"electrons_per_atom": 10.0, "centre_eV": -7.4, "lower_mark_eV": -7.5, "upper_mark_eV": -6.8}}, "states_at_the_fermi_level_per_eV_per_atom": 0.36, "mean_states_per_eV_per_atom_in_ranges_from_the_fermi_level": {"−1.5 to 0 eV": 0.34, "−0.3 to 0 eV": 0.36, "0 to 0.3 eV": 0.38, "0 to 1.5 eV": 0.44}, "shares_at_the_fermi_level_percent": {"Ca 3d": 25, "Pd 4d": 10, "Ag 4d": 2, "Zn 3d": 1, "the rest": 62}, "states_at_the_fermi_level_per_eV_per_atom_of_its_element": {"Ca 3d": 0.37, "Pd 4d": 0.14, "Ag 4d": 0.031, "Zn 3d": 0.008}}, "structure": {"cell": {"a": 4.442, "c": 14.511}, "sites": [["Ca", "3a", 0, 0, 0], ["Pd", "3a", 0, 0, 0.2044], ["Ag", "3a", 0, 0, 0.7933], ["Zn", "3a", 0, 0, 0.5177]], "relaxed_in": "r²SCAN", "starting_structure": "a calculated one from the Alexandria database"}, "ground_state": {"method": "r²SCAN", "program": "our DFT code", "energy_above_hull_meV_per_atom": 85, "magnetic_order": "none"}, "notes_on_the_results": {"notes": ["Within 1.5 eV of the Fermi level the density of states, per eV and atom and averaged over about 0.1 eV, is highest (0.50) at +1.20 eV. Within 1.5 eV of the Fermi level it is lowest (0.28) at −0.95 eV.", "The rest of the states lies in shells that aren't named, such as most elements' outer s, or in no orbital, as between the atoms. At the Fermi level it is so large that the named shells are a poor description. Most metals' empty p shells aren't projected on, so their neighbours' counts and shares take in part of that weight."]}, "run_times": {"this_property": ["Our DFT code, r²SCAN single point with density of states, 2 runs (4 atoms, 10×10×10 k-mesh, 18×18×18 k-mesh for the density of states): 2.0 min each on 4 vCPUs (Intel Xeon).", "Of these, the runs added for the analysis of the shells (methods run: r²SCAN) used 7.9 vCPU-minutes.", "Of these, the runs added for the analysis of the Fermi level (methods run: r²SCAN) used 8.1 vCPU-minutes.", "A calculation may also rest on runs that weren't added for it."]}}